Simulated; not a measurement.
{"formula": "Sc6AgTe2", "space_group": "Pnma", "property": "Bader charges", "method": {"name": "r²SCAN, with Bader's analysis of the density", "program": "our DFT code", "known_error": "In our tests on over 100 crystals, our DFT code's and VASP's mean charges of an element differed by 0.01 e in the median, and by about 0.3 e at most, in perchlorates, where our DFT code's match a calculation with all the electrons."}, "notes": ["Sites are numbered by element in the order of the structure's list, and are given only where an element's atoms differ by 0.05 e or more.", "A Bader charge is not an oxidation state: in a salt it's usually smaller, and in an alloy it also counts how the atoms share the space.", "Our own script averages the atoms' charges, and gives any maximum of the density on a bond between two like atoms of a non-metal or metalloid to those atoms.", "Electrons between the atoms, as in an electride, count as an atom's unless the density has a maximum there.", "The values leave out spin–orbit coupling."], "caution": "The crystal's structure or ground state is in some doubt; see the notes after the results.", "structure": {"cell": {"a": 20.354, "b": 3.868, "c": 10.778}, "sites": [["Sc", "4c", 0.0073, 0.25, 0.109], ["Sc", "4c", 0.1073, 0.25, 0.8196], ["Sc", "4c", 0.1625, 0.25, 0.5313], ["Sc", "4c", 0.2688, 0.25, 0.2433], ["Sc", "4c", 0.3628, 0.25, 0.5633], ["Sc", "4c", 0.4723, 0.25, 0.875], ["Ag", "4c", 0.4227, 0.25, 0.1367], ["Te", "4c", 0.1255, 0.25, 0.2695], ["Te", "4c", 0.234, 0.25, 0.9595]], "relaxed_in": "r²SCAN", "starting_structure": "a measured one from the Crystallography Open Database"}, "values": {"mean_charges_e": {"Sc": 0.99, "Ag": -2.58, "Te": -1.68}, "charges_of_unlike_sites_e": {"Sc1": 0.39, "Sc2": 1.06, "Sc3": 1.09, "Sc4": 1.22, "Sc5": 0.74, "Sc6": 1.44, "Te1": -1.62, "Te2": -1.74}, "mean_basin_volumes_Å3": {"Sc": 16.9, "Ag": 36.6, "Te": 37.0}}, "ground_state": {"method": "r²SCAN", "program": "our DFT code", "energy_above_hull_meV_per_atom": 6, "magnetic_order": "ferromagnetic", "kind_of_order_is_decided_in_this_method": false}, "notes_on_the_results": {"notes": ["The remaining notes are on the crystal's structure and ground state.", "The magnetic order is undecided, since the lowest states are too close to rank with confidence. DFT often gives a metal weak moments that the real one lacks, so this one's may not be real."]}, "run_times": {"this_property": ["Our DFT code, r²SCAN single point with Bader charges (36 atoms, 112 k-points, spin-polarised): 5.6 min on 16 vCPUs (AMD EPYC)."]}}